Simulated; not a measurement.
{"formula": "PaNi2H6", "space_group": "P6/mmm", "property": "orbital make-up of the electronic states", "method": {"name": "r²SCAN, with Löwdin's projections of the states", "program": "our DFT code", "known_error": "In our tests on 61 crystals, our DFT code and VASP agreed within 0.05 eV on a centre and 1 point on a share nine times in ten, but another choice of orbitals often changes a share by 10 to 60% of itself, and typically moves a centre by 0.1 eV, or by 0.3 for an early metal's d and 0.7 for a metal's p."}, "notes": ["Our DFT code projects the states on free atoms' orbitals, made orthogonal by Löwdin's method, and our own script averages over energy, so counts and shares are approximate.", "A shell's centre is the mean energy of the middle 80% of its filled states, over all its element's atoms, and its marks are the means around their 10% and 90% points. Its count includes its share of the bonds, so a formally empty shell has one too.", "Energies are from the Fermi level, and states are counted down to −12 eV, or −17 for Pa 6d. A shell may have gaps between its marks, so its centre is a mean and needn't be a level. Weight in a distant band can pull a mark far out, and the centre too.", "In reality the 5f states of Pa are much changed by spin–orbit coupling and by correlation, which are left out, so their figures are only a rough guide.", "Densities of states are of both spins, and are converged to about 5%, except beside narrow peaks and in dips. Those at the Fermi level are averaged over about 0.1 eV, so beside a steep edge they take in its tail.", "The rest of the states lies in shells that aren't named, such as most elements' outer s, or in no orbital, as between the atoms. Most metals' empty p shells aren't projected on, so their neighbours' counts and shares take in part of that weight.", "The d shell of Pa is wide enough to take in part of the neighbours' states, so its weight in the filled states and at the Fermi level can be too high.", "The remaining notes are on the crystal's structure and ground state.", "Few compounds of Pa have been made, so a missing competing phase is likelier than usual.", "A partly filled 5f shell has several states in r²SCAN, and a calculation can end in one that is up to 0.1 eV per atom above the lowest, with another gap and another ranking of the magnetic orders. In our tests, r²SCAN's volumes for metals with moments on uranium, plutonium or americium ran from 6% too small to 15% too large.", "The ground state's moments on protactinium are the spins alone, without the orbital moments that spin–orbit coupling brings. The real moments on protactinium, and their order, may be quite different, and in many such metals they vanish.", "DFT can miss strong correlation in the 5f bands of protactinium, so the real states at the Fermi level may be quite different.", "r²SCAN can give a metal moments that are too large, or that the real one lacks, and can choose the wrong order."], "values": {"filled_shells": {"Pa 6d": {"electrons_per_atom": 2.8, "centre_eV": -4.54, "lower_mark_eV": -8.6, "upper_mark_eV": -0.8}, "Pa 5f": {"electrons_per_atom": 1.9, "centre_eV": -1.15, "lower_mark_eV": -5.6, "upper_mark_eV": -0.1}, "Ni 3d": {"electrons_per_atom": 8.8, "centre_eV": -2.61, "lower_mark_eV": -5.8, "upper_mark_eV": -1.2}, "H 1s": {"electrons_per_atom": 1.1, "centre_eV": -6.68, "lower_mark_eV": -9.2, "upper_mark_eV": -3.8}}, "states_at_the_fermi_level_per_eV_per_atom": 0.22, "mean_states_per_eV_per_atom_in_ranges_from_the_fermi_level": {"−1.5 to 0 eV": 0.42, "−0.3 to 0 eV": 0.49, "0 to 0.3 eV": 0.2, "0 to 1.5 eV": 0.79}, "shares_at_the_fermi_level_percent": {"Pa 5f": 62, "Ni 3d": 23, "Pa 6d": 8, "H 1s": 5, "the rest": 1}, "states_at_the_fermi_level_per_eV_per_atom_of_its_element": {"Pa 6d": 0.16, "Pa 5f": 1.21, "Ni 3d": 0.23, "H 1s": 0.017}}, "structure": {"cell": {"a": 4.356, "c": 4.135}, "sites": [["Pa", "1a", 0, 0, 0], ["Ni", "2d", "1/3", "2/3", 0.5], ["H", "6i", 0.5, 0, 0.2452]], "relaxed_in": "r²SCAN", "starting_structure": "a calculated one from the Alexandria database"}, "ground_state": {"method": "r²SCAN", "program": "our DFT code", "energy_above_hull_meV_per_atom": 0, "magnetic_order": "ferromagnetic"}, "notes_on_the_results": {"notes": ["Within 1.5 eV of the Fermi level the density of states, per eV and atom and averaged over about 0.1 eV, is highest (1.57) at +1.35 eV. Within 1.5 eV of the Fermi level it is lowest (0.11) at −0.65 eV.", "The remaining notes are on the crystal's structure and ground state.", "Spin–orbit coupling takes the ground state's density of states at the Fermi level from 0.22 to 0.27 per eV per atom."]}, "run_times": {"this_property": ["Our DFT code, r²SCAN single point with density of states (9 atoms, 900 k-points, 4,624-point k-mesh for the density of states, spin-polarised): 35 s on 16 vCPUs (Intel Xeon)."]}}